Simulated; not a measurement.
{"formula": "SrTiO3", "space_group": "Pm-3m", "property": "the electronic and static permittivities, Born charges and optical vibrations at Γ", "method": {"name": "the dielectric response, starting from the crystal as relaxed in revPBE", "program": "our DFT code", "run_in": "revPBE", "as_run": ["Our DFT code calculated the response to a field and the vibrations at Γ by perturbation theory in revPBE, for the relaxed crystal."], "by_quantity": ["birefringence: revPBE, of the electrons alone, at long wavelengths; in size", "refractive index: revPBE, of the electrons alone, at long wavelengths"], "in_general": "Perturbation theory gives the electronic permittivity and, except in most magnets, the Born charges. Where it can't take the ground state's functional, another stands in. Harmonic vibrations give the ions' part. Against measurements, r²SCAN's electronic permittivity was typically 5% off (HSE06's 2%), at worst 31% high or 66% low, and the top frequency 3%. Across 120 crystals, r²SCAN's static permittivity was typically 4% off below 20, and 21% above. Our DFT code gives the electrons' response and force constants. A repeat uses VASP. Our own scripts take slopes where runs give only forces or Berry phases, impose symmetry and sum rules, find the modes, and apply Gonze and Lee's formulas."}, "notes": ["Our DFT code calculated the response to a field and the vibrations at Γ by perturbation theory in revPBE, for the relaxed crystal."], "caution": "Some of these results are doubtful; see the notes after them.", "structure": {"cell": {"a": 3.962}, "sites": [["Sr", "1a", 0, 0, 0], ["Ti", "1b", 0.5, 0.5, 0.5], ["O", "3c", 0, 0.5, 0.5]], "relaxed_in": "revPBE", "starting_structure": "a measured one from the Crystallography Open Database"}, "values": {"electronic_permittivity": 6.29, "static_permittivity": null, "refractive_index": 2.509, "birefringence": 0, "lowest_optical_vibration_at_Γ_in_cm⁻¹": -173, "highest_vibration_at_Γ_without_the_longitudinal_shift_in_cm⁻¹": 495, "highest_vibration_at_Γ_with_the_longitudinal_shift_in_cm⁻¹": 711}, "notes_on_the_results": {"notes": ["Electronic permittivity ε∞, with the ions held: 6.29. Well below the gap and above the vibrations, the mean gives a refractive index of 2.509.", "Born charges in e, as means over directions: Sr +2.55, Ti +7.35, O −3.30 (principal values −5.89, −2.01 and −2.01).", "The static permittivity is too unsure to count as a result. A vibration at Γ is imaginary, at 173i cm⁻¹, so in revPBE the crystal would distort, unless zero-point motion or heat holds it. The ions' response holds only at a minimum. Moving the atoms along the vibration at 173i cm⁻¹ would lower the space group to P4mm, R3m or Amm2, or further, depending on how its components are combined. From the electrons and the real vibrations alone, the static permittivity would be 7.48.", "Optical vibrations at Γ, without the longitudinal shift, in cm⁻¹: 173i* (×3), 135* (×3), 234 (×3), 495* (×3). Those marked * are infrared-active. The lowest one's kinetic energy is 61% O and 37% Ti, and the highest one's 99% O. With the field that a long polar wave brings, the highest frequency in any direction is 711 cm⁻¹, and that vibration's kinetic energy is 79% O and 19% Ti."], "on_the_method": {"caveats": ["The static permittivity is too unsure to count as a result. A vibration at Γ is imaginary, at 173i cm⁻¹, so in revPBE the crystal would distort, unless zero-point motion or heat holds it."]}}, "run_times": {"this_calculation": ["Our DFT code, revPBE DFPT Γ-point phonons, permittivity and Born charges with their ground state (5 atoms, 256 k-points, 256-point k-mesh for the field's response in a reduced basis): 46 s on 4 vCPUs (Intel Xeon)."]}}